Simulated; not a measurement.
{"formula": "NbCoB", "space_group": "Pnma", "property": "electric field gradients and quadrupole couplings", "method": {"name": "r²SCAN", "program": "dft", "known_error": "In our tests on 74 crystals, none a known magnet or with a U, 83 quadrupole couplings lay typically 10% from the measured ones, but small ones can be far off, and in four salts with nearly degenerate d orbitals Fe's Mössbauer splittings were mostly 1.6 to 3 times too large."}, "notes": ["The gradients are for atoms at rest. Vzz is the tensor's principal value of largest size. A coupling is the size of eQVzz/h, for the isotope's tabulated quadrupole moment Q (Stone, IAEA, INDC(NDS)-0833, 2021).", "The gradients are those of the magnetic state, whose order, uneven filling of the orbitals or slight distortion can give a site a gradient or an asymmetry that the structure's symmetry forbids. Where it makes a site's atoms differ, the largest is given. An NQR line leaves out the hyperfine field of that order, which would split it.", "The remaining notes are on the crystal's structure and ground state.", "r²SCAN puts the magnetic metals Cr, Fe and Co too low in energy beside many of their compounds, so one that has been made can seem unstable, most of all where that element is among its competing phases."], "caution": "Some of these results are doubtful; see the notes after them.", "values": {"sites": {"Nb": {"Vzz_1e21_V_per_m2": -3.31, "asymmetry": 0.16, "isotope": "93Nb", "quadrupole_coupling_size_MHz": 25.6, "highest_NQR_line_MHz": 4.25}, "Co": {"Vzz_1e21_V_per_m2": 1.78, "asymmetry": 0.16, "isotope": "59Co", "quadrupole_coupling_size_MHz": 18.0, "highest_NQR_line_MHz": 3.85}, "B": {"Vzz_1e21_V_per_m2": 0.23, "asymmetry": 0.47, "Vzz_axis": "towards a neighbouring Co", "isotope": "11B", "quadrupole_coupling_size_MHz": 0.225, "highest_NQR_line_MHz": 0.116}}}, "structure": {"cell": {"a": 5.809, "b": 3.331, "c": 6.728}, "sites": [["Nb", "4c", 0.023, 0.25, 0.1821], ["Co", "4c", 0.1428, 0.25, 0.5602], ["B", "4c", 0.2752, 0.25, 0.8819]], "relaxed_in": "r²SCAN", "starting_structure": "a calculated one from the Open Quantum Materials Database"}, "ground_state": {"method": "r²SCAN", "program": "dft", "energy_above_hull_meV_per_atom": 47, "magnetic_order": "ferromagnetic", "kind_of_order_is_decided_in_this_method": false}, "notes_on_the_results": {"notes": ["By Löwdin's projections, B's p orbital along the axis of Vzz holds 0.94 electrons, and the two across it 0.94 each on average. These counts move charge from anions to cations, so they compare only between sites with like neighbours, and to about 0.03 electron. In our tests an imbalance of under 0.2 electron followed the gradient poorly.", "At Nb and Co, a coarser mesh of k-points may change the gradient by up to a quarter, or by 0.04 × 10²¹ V/m² where it is small.", "The remaining notes are on the crystal's structure and ground state.", "Another structure of this formula, one built by analogy with a form of NbFeB, in space group P-62m, lies 38 meV per atom below the crystal.", "The magnetic order is undecided, since the lowest states are too close to rank with confidence. DFT often gives a metal weak moments that the real one lacks, so this one's may not be real."]}, "run_times": {"this_property": ["r²SCAN single point with electric field gradients, 2 runs (12 atoms, spin-polarised): 44 s (1,456 k-points) and 46 s (660 k-points) on 16 vCPUs.", "r²SCAN single point (12 atoms, 660 k-points, spin-polarised): 80 s on 16 vCPUs (Intel Xeon).", "Together these used 45 vCPU-minutes."]}}